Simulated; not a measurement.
{"formula": "RbTl2TaCl8", "space_group": "P2/m", "property": "refractive index and optical absorption", "method": {"name": "r²SCAN+rVV10 by independent particles, moved to HSE06's gap, without excitons, local fields, phonons or spin–orbit coupling", "program": "dft", "known_error": "In our tests on 54 crystals with direct gaps over 1.2 eV, it missed the refractive index measured below the gap by 3% on average, while Abbe numbers were about a quarter too high, and absorption near the edge was often only half the measured."}, "notes": ["If p, d or f levels of Tl form a band edge, spin–orbit coupling mixes them, which can brighten a weak or forbidden transition, though not one that parity forbids, and can shrink the spread between polarisations.", "The onsets share the error of HSE06's gap. We have no test on such crystals, and in our tests on other compounds of early transition metals HSE06 was usually wider than the measured gap, mostly an edge of absorption, by 0.4 to 1.0 eV.", "In our tests on five halides of Tl or Pb, HSE06's gap with the coupling was 0.4 to 1.0 eV narrower than the measured one.", "Coordinates of k are in the reciprocal axes of the conventional cell.", "The remaining notes are on the crystal's structure and ground state.", "The gap of a halide in r²SCAN+rVV10 is typically 25 to 35% too narrow, by our tests."], "caution": "The crystal's structure or ground state is in some doubt; see the notes after the results.", "values": {"refractive_index_at_long_wavelengths": 2.0, "electronic_permittivity": 4.01, "refractive_index_at_589_nm": 2.23, "refractive_index_at_589_nm_by_polarisation": {"at 23° from a": 2.01, "along b": 2.25, "at 43° from c": 2.42}, "birefringence_at_long_wavelengths": 0.151, "birefringence_at_589_nm": 0.407, "abbe_number": null, "onset_of_direct_absorption_at_1_per_μm_eV": 2.34, "onset_above_band_gap_eV": 0.06, "onset_of_direct_absorption_at_10_per_μm_eV": 2.56, "direct_absorption_at_589_nm_per_μm": 0, "efficiency_of_an_ideal_solar_cell_0.5_μm_thick_by_direct_absorption_percent": 15.2}, "structure": {"cell": {"a": 5.801, "b": 9.441, "c": 7.208, "beta": 109.33}, "sites": [["Rb", "1a", 0, 0, 0], ["Tl", "2l", 0.5, 0.2304, 0.5], ["Ta", "1b", 0, 0.5, 0], ["Cl", "2m", 0.4048, 0, 0.7296], ["Cl", "2n", 0.4114, 0.5, 0.1935], ["Cl", "4o", 0.0698, 0.321, 0.7934]], "relaxed_in": "r²SCAN+rVV10", "starting_structure": "a calculated one from the Alexandria database"}, "ground_state": {"method": "r²SCAN+rVV10", "program": "dft", "energy_above_hull_meV_per_atom": 80, "magnetic_order": "none"}, "notes_on_the_results": {"notes": ["Every transition is moved up by 0.57 eV, which makes the least direct gap 2.33 eV, as in HSE06. The band gap in HSE06 is 2.28 eV, and without phonons nothing is absorbed between the two.", "The transition across r²SCAN+rVV10's least direct gap, at the zone-boundary point k = (0.5, 0, −0.5), is weak: its Kane energy 2|p|²/m is 0.49 eV, as a mean over polarisations. The first transition at that point whose mean Kane energy is 1 eV or more lies 2.44 eV higher.", "Some polarisation reaches 1 per μm at 2.33 eV, and at 2.52 eV all of them do, a spread of 0.20 eV. The first polarisation lies at 46° from c and the last at 28° from a, 89° apart.", "Up to 9 eV, the mean ε₂, smoothed by 0.1 eV, has peaks of 3.5 at 2.7 eV, 4.1 at 4.9 eV and 3.8 at 7.0 eV.", "The mean index rises by 0.4753 from 656 to 486 nm, for an Abbe number of 2.6, which doesn't count, since the crystal absorbs at or near those wavelengths.", "Sunlight (AM1.5G) offers 9.3 mA/cm² above the band gap of 2.28 eV, of which a film 500 nm thick on a mirror, with no reflection at its front, absorbs 8.3. With only the radiative loss of a perfect absorber with that gap, a film's efficiency would be 15.2%.", "The remaining notes are on the crystal's structure and ground state.", "The crystal's strongest bonds, judged by their lengths, formed layers before its relaxation, and now form a three-dimensional network."]}, "run_times": {"this_property": ["HSE06 single point with band energies (12 atoms, 24 k-points, bands at 5 k-points): 27 s on 16 vCPUs (Intel Xeon).", "r²SCAN+rVV10 single point with independent-particle optics (12 atoms, 48 k-points, 123 bands, k·p interpolation between the k-points): 2.1 min on 4 vCPUs (Intel Xeon).", "r²SCAN+rVV10 single point with independent-particle optics (12 atoms, 48 k-points, 1 k-point for the optics, 29 empty bands): 46 s on 4 vCPUs (Intel Xeon).", "Together these used 19 vCPU-minutes."]}}